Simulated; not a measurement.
{"formula": "Li2B4O7", "space_group": "I4_1cd", "property": "Raman spectrum", "method": {"name": "harmonic modes at Γ, from force constants, Born charges and Raman tensors by perturbation theory in r²SCAN, with Placzek's formula for a powder's areas at 532 nm and 300 K, off resonance", "program": "The DFT code, with our own scripts for the modes, their symmetries and their areas", "known_error": "In our tests on 40 insulators, half of 110 measured Raman lines were met within 1.4%, and nine in ten within 7%; the line of largest area was the one that is measured strongest in 8 of 10 crystals (whose spectra we took from memory), and no efficiency was set against a measured one."}, "notes": ["Strongest means of largest area. Widths aren't calculated, and a narrow line may stand taller.", "Only a few kinds of bond are examined in naming a mode's motion, so it may also stretch others.", "Polar modes are given at their transverse frequencies, with only the Raman area that is scattered within about 15 cm⁻¹ of those. Their longitudinal and oblique waves scatter at other frequencies, and are left out of the lines, the total and the shares.", "The remaining notes are on the crystal's structure and ground state.", "The gap in r²SCAN is typically 20 to 30% too narrow, by our tests."], "caution": "The crystal's structure or ground state is in some doubt; see the notes after the results.", "structure": {"cell": {"a": 9.443, "c": 10.471}, "sites": [["Li", "16b", 0.1569, 0.1727, 0], ["B", "16b", 0.0521, 0.1128, 0.7409], ["B", "16b", 0.0853, 0.3317, 0.6093], ["O", "8a", 0, 0, 0.1613], ["O", "16b", 0.058, 0.3438, 0.089], ["O", "16b", 0.0689, 0.1778, 0.3134], ["O", "16b", 0.1362, 0.2193, 0.6753]], "relaxed_in": "r²SCAN", "starting_structure": "a measured one from the Crystallography Open Database"}, "values": {"lines_allowed_by_symmetry": 95, "strongest_line_cm-1": 167, "strongest_line_percent_of_area": 20, "strongest_line_efficiency_1e-9_per_cm_per_sr": 13, "total_efficiency_1e-9_per_cm_per_sr": 65, "lines": [{"frequency_cm-1": 100, "symmetry": "B2", "area_percent_of_strongest": 3, "kinetic_energy_and_motion": "O 70%, B 28%"}, {"frequency_cm-1": 111, "symmetry": "E", "area_percent_of_strongest": 16, "kinetic_energy_and_motion": "O 75%, B 18%"}, {"frequency_cm-1": 133, "symmetry": "E", "area_percent_of_strongest": "<1", "kinetic_energy_and_motion": "O 75%, B 15%"}, {"frequency_cm-1": 139, "symmetry": "E", "area_percent_of_strongest": 3, "kinetic_energy_and_motion": "O 70%, B 24%"}, {"frequency_cm-1": 167, "symmetry": "A1", "area_percent_of_strongest": 100, "kinetic_energy_and_motion": "O 61%, Li 27%"}, {"frequency_cm-1": 168, "symmetry": "E", "area_percent_of_strongest": 27, "kinetic_energy_and_motion": "O 70%, Li 16%"}, {"frequency_cm-1": 169, "symmetry": "B1", "area_percent_of_strongest": 2, "kinetic_energy_and_motion": "O 78%, Li 18%"}, {"frequency_cm-1": 190, "symmetry": "E", "area_percent_of_strongest": 6, "kinetic_energy_and_motion": "O 80%, B 18%"}, {"frequency_cm-1": 208, "symmetry": "B2", "area_percent_of_strongest": 6, "kinetic_energy_and_motion": "O 75%, Li 17%"}, {"frequency_cm-1": 211, "symmetry": "E", "area_percent_of_strongest": 21, "kinetic_energy_and_motion": "Li 77%, O 21%"}, {"frequency_cm-1": 213, "symmetry": "A1", "area_percent_of_strongest": 26, "kinetic_energy_and_motion": "Li 59%, O 39%"}, {"frequency_cm-1": 235, "symmetry": "B2", "area_percent_of_strongest": 4, "kinetic_energy_and_motion": "Li 78%, O 20%"}, {"frequency_cm-1": 235, "symmetry": "E", "area_percent_of_strongest": 11, "kinetic_energy_and_motion": "Li 74%, O 23%"}, {"frequency_cm-1": 243, "symmetry": "B1", "area_percent_of_strongest": 2, "kinetic_energy_and_motion": "O 80%, B 17%"}, {"frequency_cm-1": 257, "symmetry": "B1", "area_percent_of_strongest": 3, "kinetic_energy_and_motion": "Li 82%"}, {"frequency_cm-1": 272, "symmetry": "A1", "area_percent_of_strongest": 5, "kinetic_energy_and_motion": "O 45%, Li 43%"}, {"frequency_cm-1": 282, "symmetry": "B2", "area_percent_of_strongest": "<1", "kinetic_energy_and_motion": "O 60%, Li 22%, B 18%"}, {"frequency_cm-1": 287, "symmetry": "E", "area_percent_of_strongest": 1, "kinetic_energy_and_motion": "O 76%, Li 15%"}, {"frequency_cm-1": 301, "symmetry": "B1", "area_percent_of_strongest": "<1", "kinetic_energy_and_motion": "O 75%, B 20%"}, {"frequency_cm-1": 304, "symmetry": "A1", "area_percent_of_strongest": 2, "kinetic_energy_and_motion": "O 94%"}, {"frequency_cm-1": 320, "symmetry": "E", "area_percent_of_strongest": "<1", "kinetic_energy_and_motion": "O 70%, B 17%"}, {"frequency_cm-1": 329, "symmetry": "B1", "area_percent_of_strongest": "<1", "kinetic_energy_and_motion": "O 51%, Li 34%, B 16%"}, {"frequency_cm-1": 330, "symmetry": "E", "area_percent_of_strongest": "<1", "kinetic_energy_and_motion": "O 62%, Li 35%"}, {"frequency_cm-1": 347, "symmetry": "B2", "area_percent_of_strongest": 3, "kinetic_energy_and_motion": "O 89%"}, {"frequency_cm-1": 364, "symmetry": "E", "area_percent_of_strongest": 5, "kinetic_energy_and_motion": "O 50%, Li 46%"}, {"frequency_cm-1": 364, "symmetry": "B1", "area_percent_of_strongest": "<1", "kinetic_energy_and_motion": "Li 65%, O 30%"}, {"frequency_cm-1": 364, "symmetry": "A1", "area_percent_of_strongest": 3, "kinetic_energy_and_motion": "Li 55%, O 36%"}, {"frequency_cm-1": 375, "symmetry": "B2", "area_percent_of_strongest": 2, "kinetic_energy_and_motion": "Li 63%, O 30%"}, {"frequency_cm-1": 378, "symmetry": "E", "area_percent_of_strongest": "<1", "kinetic_energy_and_motion": "Li 78%, O 20%"}, {"frequency_cm-1": 381, "symmetry": "E", "area_percent_of_strongest": 2, "kinetic_energy_and_motion": "O 51%, Li 42%"}, {"frequency_cm-1": 390, "symmetry": "A1", "area_percent_of_strongest": "<1", "kinetic_energy_and_motion": "Li 59%, O 33%"}, {"frequency_cm-1": 416, "symmetry": "B2", "area_percent_of_strongest": "<1", "kinetic_energy_and_motion": "O 81%"}, {"frequency_cm-1": 425, "symmetry": "E", "area_percent_of_strongest": 2, "kinetic_energy_and_motion": "Li 73%, O 24%"}, {"frequency_cm-1": 428, "symmetry": "B1", "area_percent_of_strongest": "<1", "kinetic_energy_and_motion": "O 44%, Li 43%"}, {"frequency_cm-1": 429, "symmetry": "A1", "area_percent_of_strongest": 2, "kinetic_energy_and_motion": "O 57%, Li 29%"}, {"frequency_cm-1": 433, "symmetry": "E", "area_percent_of_strongest": "<1", "kinetic_energy_and_motion": "Li 57%, O 40%"}, {"frequency_cm-1": 447, "symmetry": "B2", "area_percent_of_strongest": 3, "kinetic_energy_and_motion": "Li 71%, O 19%"}, {"frequency_cm-1": 467, "symmetry": "E", "area_percent_of_strongest": "<1", "kinetic_energy_and_motion": "O 78%, Li 16%"}, {"frequency_cm-1": 482, "symmetry": "B1", "area_percent_of_strongest": "<1", "kinetic_energy_and_motion": "O 61%, Li 31%"}, {"frequency_cm-1": 493, "symmetry": "B2", "area_percent_of_strongest": 3, "kinetic_energy_and_motion": "O 73%, B 16%"}, {"frequency_cm-1": 498, "symmetry": "A1", "area_percent_of_strongest": 8, "kinetic_energy_and_motion": "O 69%, B 18%"}, {"frequency_cm-1": 510, "symmetry": "A1", "area_percent_of_strongest": 2, "kinetic_energy_and_motion": "O 75%, B 21%"}, {"frequency_cm-1": 515, "symmetry": "E", "area_percent_of_strongest": 5, "kinetic_energy_and_motion": "O 75%, B 21%"}, {"frequency_cm-1": 518, "symmetry": "B2", "area_percent_of_strongest": 4, "kinetic_energy_and_motion": "O 63%, Li 20%, B 17%"}, {"frequency_cm-1": 519, "symmetry": "E", "area_percent_of_strongest": "<1", "kinetic_energy_and_motion": "O 79%"}, {"frequency_cm-1": 523, "symmetry": "B1", "area_percent_of_strongest": "<1", "kinetic_energy_and_motion": "O 71%, B 20%"}, {"frequency_cm-1": 550, "symmetry": "B1", "area_percent_of_strongest": 2, "kinetic_energy_and_motion": "O 74%, B 19%"}, {"frequency_cm-1": 552, "symmetry": "E", "area_percent_of_strongest": "<1", "kinetic_energy_and_motion": "O 75%, B 23%"}, {"frequency_cm-1": 598, "symmetry": "E", "area_percent_of_strongest": "<1", "kinetic_energy_and_motion": "O 60%, B 40%"}, {"frequency_cm-1": 660, "symmetry": "E", "area_percent_of_strongest": 1, "kinetic_energy_and_motion": "O 63%, B 36%"}, {"frequency_cm-1": 668, "symmetry": "E", "area_percent_of_strongest": "<1", "kinetic_energy_and_motion": "O 70%, B 29%"}, {"frequency_cm-1": 672, "symmetry": "B1", "area_percent_of_strongest": 2, "kinetic_energy_and_motion": "O 53%, B 46%"}, {"frequency_cm-1": 683, "symmetry": "E", "area_percent_of_strongest": 1, "kinetic_energy_and_motion": "B 70%, O 30%"}, {"frequency_cm-1": 689, "symmetry": "A1", "area_percent_of_strongest": 1, "kinetic_energy_and_motion": "B 64%, O 36%"}, {"frequency_cm-1": 708, "symmetry": "E", "area_percent_of_strongest": "<1", "kinetic_energy_and_motion": "B 54%, O 45%"}, {"frequency_cm-1": 713, "symmetry": "B2", "area_percent_of_strongest": 3, "kinetic_energy_and_motion": "B 65%, O 34%"}, {"frequency_cm-1": 720, "symmetry": "E", "area_percent_of_strongest": 7, "kinetic_energy_and_motion": "O 84%"}, {"frequency_cm-1": 725, "symmetry": "A1", "area_percent_of_strongest": 60, "kinetic_energy_and_motion": "O 67%, B 32%"}, {"frequency_cm-1": 727, "symmetry": "B2", "area_percent_of_strongest": "<1", "kinetic_energy_and_motion": "O 61%, B 37%"}, {"frequency_cm-1": 731, "symmetry": "B1", "area_percent_of_strongest": 4, "kinetic_energy_and_motion": "B 60%, O 40%"}, {"frequency_cm-1": 760, "symmetry": "E", "area_percent_of_strongest": "<1", "kinetic_energy_and_motion": "O 80%, B 20%"}, {"frequency_cm-1": 777, "symmetry": "A1", "area_percent_of_strongest": 33, "kinetic_energy_and_motion": "O 90%"}, {"frequency_cm-1": 777, "symmetry": "B2", "area_percent_of_strongest": 1, "kinetic_energy_and_motion": "O 92%"}, {"frequency_cm-1": 778, "symmetry": "B1", "area_percent_of_strongest": "<1", "kinetic_energy_and_motion": "O 89%"}, {"frequency_cm-1": 812, "symmetry": "E", "area_percent_of_strongest": "<1", "kinetic_energy_and_motion": "O 73%, B 27%"}, {"frequency_cm-1": 840, "symmetry": "A1", "area_percent_of_strongest": 3, "kinetic_energy_and_motion": "B 62%, O 37%; stretches B–O"}, {"frequency_cm-1": 848, "symmetry": "B2", "area_percent_of_strongest": "<1", "kinetic_energy_and_motion": "B 61%, O 38%; stretches B–O"}, {"frequency_cm-1": 864, "symmetry": "E", "area_percent_of_strongest": 4, "kinetic_energy_and_motion": "B 71%, O 29%; stretches B–O"}, {"frequency_cm-1": 871, "symmetry": "E", "area_percent_of_strongest": "<1", "kinetic_energy_and_motion": "B 59%, O 41%; stretches B–O"}, {"frequency_cm-1": 876, "symmetry": "B1", "area_percent_of_strongest": "<1", "kinetic_energy_and_motion": "O 57%, B 42%; stretches B–O"}, {"frequency_cm-1": 915, "symmetry": "E", "area_percent_of_strongest": 4, "kinetic_energy_and_motion": "O 51%, B 48%; stretches B–O"}, {"frequency_cm-1": 918, "symmetry": "B1", "area_percent_of_strongest": "<1", "kinetic_energy_and_motion": "O 64%, B 35%; stretches B–O"}, {"frequency_cm-1": 931, "symmetry": "E", "area_percent_of_strongest": 1, "kinetic_energy_and_motion": "O 54%, B 45%; stretches B–O"}, {"frequency_cm-1": 977, "symmetry": "A1", "area_percent_of_strongest": 6, "kinetic_energy_and_motion": "B 67%, O 33%; stretches B–O"}, {"frequency_cm-1": 978, "symmetry": "E", "area_percent_of_strongest": 3, "kinetic_energy_and_motion": "O 61%, B 39%; stretches B–O"}, {"frequency_cm-1": 989, "symmetry": "E", "area_percent_of_strongest": 6, "kinetic_energy_and_motion": "O 67%, B 33%; stretches B–O"}, {"frequency_cm-1": 991, "symmetry": "B2", "area_percent_of_strongest": "<1", "kinetic_energy_and_motion": "B 60%, O 40%; stretches B–O"}, {"frequency_cm-1": 1043, "symmetry": "A1", "area_percent_of_strongest": 22, "kinetic_energy_and_motion": "O 80%, B 20%; stretches B–O"}, {"frequency_cm-1": 1052, "symmetry": "B2", "area_percent_of_strongest": "<1", "kinetic_energy_and_motion": "O 77%, B 23%; stretches B–O"}, {"frequency_cm-1": 1098, "symmetry": "B1", "area_percent_of_strongest": 3, "kinetic_energy_and_motion": "B 68%, O 31%; stretches B–O"}, {"frequency_cm-1": 1134, "symmetry": "E", "area_percent_of_strongest": 1, "kinetic_energy_and_motion": "B 51%, O 48%; stretches B–O"}, {"frequency_cm-1": 1150, "symmetry": "E", "area_percent_of_strongest": 3, "kinetic_energy_and_motion": "O 54%, B 46%; stretches B–O"}, {"frequency_cm-1": 1179, "symmetry": "A1", "area_percent_of_strongest": 31, "kinetic_energy_and_motion": "B 63%, O 36%; stretches B–O"}, {"frequency_cm-1": 1182, "symmetry": "B1", "area_percent_of_strongest": "<1", "kinetic_energy_and_motion": "B 70%, O 30%; stretches B–O"}, {"frequency_cm-1": 1186, "symmetry": "B2", "area_percent_of_strongest": "<1", "kinetic_energy_and_motion": "B 69%, O 31%; stretches B–O"}, {"frequency_cm-1": 1312, "symmetry": "A1", "area_percent_of_strongest": "<1", "kinetic_energy_and_motion": "B 75%, O 25%; stretches B–O"}, {"frequency_cm-1": 1321, "symmetry": "B2", "area_percent_of_strongest": "<1", "kinetic_energy_and_motion": "B 75%, O 25%; stretches B–O"}, {"frequency_cm-1": 1339, "symmetry": "E", "area_percent_of_strongest": "<1", "kinetic_energy_and_motion": "B 76%, O 24%; stretches B–O"}, {"frequency_cm-1": 1358, "symmetry": "B1", "area_percent_of_strongest": "<1", "kinetic_energy_and_motion": "B 76%, O 24%; stretches B–O"}, {"frequency_cm-1": 1359, "symmetry": "E", "area_percent_of_strongest": "<1", "kinetic_energy_and_motion": "B 75%, O 24%; stretches B–O"}, {"frequency_cm-1": 1402, "symmetry": "B2", "area_percent_of_strongest": "<1", "kinetic_energy_and_motion": "B 78%, O 21%; stretches B–O"}, {"frequency_cm-1": 1405, "symmetry": "A1", "area_percent_of_strongest": "<1", "kinetic_energy_and_motion": "B 81%, O 19%; stretches B–O"}, {"frequency_cm-1": 1439, "symmetry": "E", "area_percent_of_strongest": 1, "kinetic_energy_and_motion": "B 68%, O 31%; stretches B–O"}, {"frequency_cm-1": 1458, "symmetry": "B1", "area_percent_of_strongest": "<1", "kinetic_energy_and_motion": "B 67%, O 33%; stretches B–O"}, {"frequency_cm-1": 1470, "symmetry": "E", "area_percent_of_strongest": "<1", "kinetic_energy_and_motion": "B 70%, O 30%; stretches B–O"}], "optical_modes_by_where_symmetry_allows_them": {"Raman": "19B1 + 19B2", "Raman and infrared": "18A1 + 39E", "neither Raman nor infrared": "19A2"}, "mean_electronic_permittivity": 2.51}, "ground_state": {"method": "r²SCAN", "program": "dft", "energy_above_hull_meV_per_atom": 1, "magnetic_order": "none"}, "notes_on_the_results": {"notes": ["A spectrum might not resolve the strongest and the line at 168.2 cm⁻¹. As one line, they would have an efficiency of 16.5 × 10⁻⁹ per cm and steradian, but only vibrations that symmetry makes equal count as one line here.", "In the vibration at 167 cm⁻¹, with the largest move of an atom taken as 0.1 Å, the first-order changes of length include −0.01 to +0.06 Å for Li–O (1.96 to 2.09 Å long, and changing most at 2.05).", "For the three strongest lines, the sites with at least 15% of the kinetic energy are: O2 (28%), Li (27%) and O3 (22%) in the A1 line at 167 cm⁻¹; O4 (26%), O3 (26%) and B1 (25%) in the A1 line at 725 cm⁻¹; O2 (41%), O3 (18%), O4 (16%) and O1 (15%) in the A1 line at 777 cm⁻¹. An element's sites are numbered in the structure's order.", "A separate calculation of its harmonic spectrum, by frozen waves, found no imaginary mode at its own wavevectors.", "The remaining notes are on the crystal's structure and ground state.", "Learned potentials relaxed some other structures of this formula and put them higher, and DFT didn't calculate them, so one may still be lower."]}, "run_times": {"this_property": ["r²SCAN DFPT Γ-point phonons, permittivity and Born charges with their ground state (52 atoms, 3×3×3 k-mesh, further k-points of its own for the field's response): 61 s on 16 vCPUs (AMD EPYC).", "r²SCAN DFPT Raman tensors and χ⁽²⁾ with their ground state (52 atoms, 2×2×2 k-mesh, 3×3×3 k-mesh for the density and further k-points of its own for the field's response): 77 s on 16 vCPUs (Intel Xeon).", "Together these used 37 vCPU-minutes."]}}